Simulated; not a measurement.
{"formula": "Cs2RbSr2Br7", "space_group": "I4/mmm", "property": "spin–orbit splittings at the band edges", "method": {"name": "r²SCAN with spin–orbit coupling", "program": "dft", "known_error": "In our tests on 11 semiconductors with no atom heavier than tellurium, r²SCAN's split-off energies were typically 5% under the measured ones (in Carrier and Wei, arXiv:cond-mat/0403409), while its gaps are usually too narrow, and its spin splittings have had only one test against measurement (Sakano et al., arXiv:1205.3005)."}, "notes": ["The bands, and so the gap, were made self-consistent with spin–orbit coupling, with no atom moved.", "The crystal has an inversion, which with time reversal keeps every level twofold, so no band's spins are split.", "Coordinates of k are in the reciprocal axes of the conventional cell.", "The remaining notes are on the crystal's structure and ground state.", "The gap of a halide in r²SCAN+rVV10 is typically 25 to 35% too narrow, by our tests."], "values": {"r²SCAN_gap_without_the_coupling_eV": 4.82, "r²SCAN_gap_with_the_coupling_eV": 4.74, "valence_top_at": "zone-boundary point k = (0.5, 0.5, 0)", "conduction_bottom_at": "Γ", "valence_spin_splitting_meV": 0, "valence_spin_splitting_coefficient_α_eV_Å": 0, "conduction_spin_splitting_meV": 0, "conduction_spin_splitting_coefficient_α_eV_Å": 0}, "structure": {"cell": {"a": 5.875, "c": 29.508}, "sites": [["Cs", "4e", 0, 0, 0.1798], ["Rb", "2a", 0, 0, 0], ["Sr", "4e", 0, 0, 0.3991], ["Br", "2b", 0, 0, 0.5], ["Br", "4e", 0, 0, 0.2988], ["Br", "8g", 0, 0.5, 0.0941]], "relaxed_in": "r²SCAN+rVV10", "starting_structure": "a calculated one from the Alexandria database"}, "ground_state": {"method": "r²SCAN+rVV10", "program": "dft", "energy_above_hull_meV_per_atom": 64, "magnetic_order": "none"}, "notes_on_the_results": {"notes": ["Without the coupling, neither edge is a threefold level that lies clear of the other bands, so no split-off energy is given."]}, "run_times": {"this_property": ["r²SCAN single point, 2 runs (12 atoms): 9 s (25 k-points) and 19 s (100 k-points) on 4 vCPUs (Intel Xeon).", "r²SCAN single point with band energies, 3 runs (12 atoms, 25 k-points): from 20 s (bands at 15 k-points) to 25 s (bands at 26 k-points) on 4 vCPUs (Intel Xeon), summing to 68 s.", "r²SCAN+SOC single point with band energies (12 atoms, 25 k-points, with a search for the band edges over many further k-points): 20 s on 16 vCPUs (Intel Xeon).", "Together these used 12 vCPU-minutes."]}}